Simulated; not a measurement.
{"formula": "HfO2", "space_group": "P2_1/c", "property": "point defect", "of": {"defect": "Y on Hf's site"}, "method": {"name": "r²SCAN supercell at one k-point, searched from several starting structures in PBEsol, corrected for its size, and set against HSE06's band edges, with the energies of the states that are stable or nearly so from a larger supercell of 144 atoms", "program": "VASP 6.6.1, with our DFT code for the band edges and the permittivity, and pydefect 0.10.1 for the correction", "known_error": "Twenty-four acceptors' levels were 0.26 eV from measured ones on average, and mostly too deep, and localised holes were up to 0.8 eV too deep; formation energies were 0.5 eV off for Schottky and Frenkel pairs, nearly all in halides, and a like calculation of neutral oxygen vacancies was 0.8 eV off; those tests had no larger supercell, with which 21 acceptors' error fell from 0.22 to 0.16 eV."}, "notes": ["Charges from +1 to −1 were calculated, in a supercell of 72 atoms whose images lie 9.5 Å apart. There, at one mean-value k-point, away from Γ, VASP relaxed 26 defect structures with PBEsol, and then, with r²SCAN, the best at each charge that the defect held. A relaxation stops, often at its first step in the second functional, once it is predicted to gain under 4 meV more in the first or 8 meV in the second, and that gain is counted. One that runs out of steps may have up to 50 meV left. The size correction (after Kumagai and Oba) uses a static permittivity of 15 to 20 by axis.", "The remaining notes are on the crystal's structure and ground state.", "The gap in r²SCAN is typically 20 to 30% too narrow, by our tests."], "caution": "Some of these results are doubtful; see the notes after them.", "values": {"host_band_gap_eV": 5.69, "stable_charges": [1, 0, -1], "transition_levels": [{"charges": "+1/0", "above_valence_band_eV": null, "below_conduction_band_eV": null}, {"charges": "0/-1", "above_valence_band_eV": 0.76, "below_conduction_band_eV": 4.93, "kind": "hole localised at the defect"}], "formation_energy_with_fermi_level_at_valence_band_top_eV": {"+1": 1.62, "0": 2.07, "-1": 2.82}, "formation_energy_with_fermi_level_in_mid_gap_eV": -0.02, "growth_for_these_energies": {"favours_the_defect": "most", "chemical_potentials_from_elements_at_0_K_eV": {"Y": -8.28, "Hf": -9.21}, "in_equilibrium_with": ["O₂ gas at 1000 K and 1 bar", "solid Y₂Hf₄O₁₁ from our own calculations"]}, "unpaired_electrons": {"+1": 0, "0": 1, "-1": 0}, "capture_of_a_carrier": {"charge_before": 0, "captures": "electron", "zero_phonon_line_eV": 4.93, "relaxation_energy_eV": 1.07, "mean_phonon_energy_meV": 49, "huang_rhys_factor": 21.7, "classical_barrier_to_nonradiative_capture_eV": 3.47, "emission_peak_if_radiative_eV": 3.86, "emission_width_at_300_K_eV": 0.63}}, "structure": {"cell": {"a": 5.115, "b": 5.181, "c": 5.296, "beta": 99.48}, "sites": [["Hf", "4e", 0.2238, 0.0419, 0.2918], ["O", "4e", 0.0519, 0.7424, 0.5216], ["O", "4e", 0.4302, 0.1667, 0.6556]], "relaxed_in": "r²SCAN", "starting_structure": "a measured one from the Crystallography Open Database"}, "ground_state": {"method": "r²SCAN", "program": "our DFT code", "energy_above_hull_meV_per_atom": 0, "magnetic_order": "none"}, "notes_on_the_results": {"notes": ["Aligned by the mean electrostatic potential, HSE06's valence-band top lies 0.69 eV below r²SCAN's, and its conduction-band bottom 0.45 eV above r²SCAN's, whose gap is 4.55 eV with the supercell's settings. These values leave out spin–orbit coupling, which hardly changes the ground state's gap. Unless it is said below, a deep level stays put while those edges move, so its depth changes by that edge's shift.", "With r²SCAN, VASP also relaxed the states that are stable or nearly so in a larger supercell, of 144 atoms whose images lie 12.4 Å apart, and corrected them likewise. That changed their energies by +0.07 eV at +1, −0.01 eV at 0 with the hole trapped and −0.02 eV at −1. The results include those changes, while the structures, the relaxation that follows a capture and any other state's energy are the first cell's. Counting from the valence-band top, the first cell alone gave (+1/0) unsettled at 0.52 eV; (0/−1) at 0.76 eV.", "The level (+1/0) isn't settled, since if the localised hole comes out too deep, it comes out too near the valence band. The crossing (+1/−1) doesn't depend on that, and lies 0.60 eV above the valence-band top. At the level (0/−1) the hole is localised on a single O (one with 2 Hf and 1 Y neighbours). Its energy is taken from the orbital that it empties, in the distorted cell with that orbital filled, since r²SCAN would spread it out, and moves with the valence-band top from r²SCAN to HSE06.", "At a charge of −1, it has 7 O at 2.16 to 2.35 Å, where Hf had 7 O at 2.04 to 2.25 Å. At a charge of +1, it has 7 O at 2.17 to 2.34 Å, where Hf had 7 O at 2.04 to 2.25 Å, and one O atom has moved 1.0 Å off its site. At a charge of 0 the defect has the localised hole. 66% of its orbital is on one O, with 15% in all on two more O nearby. The first O's 2 bonds to Hf, of 1.99 to 2.08 Å, lengthen by 0.11 Å, and its bond to Y, of 2.16 Å, lengthens by 0.10 Å.", "At a charge of 0 the defect can capture an electron from the conduction-band bottom, which frees 4.93 eV. The atoms then move, by 2.7 amu^½ Å in mass-weighted distance, and give 1.07 eV to phonons, so the emission peaks at 3.86 eV. Of that relaxation, 0.35 eV is the correction for the cell's size, mostly for the ions' polarisation beyond it. The motion and its forces are only those within the cell. By the forces that set off that motion, the phonons' mean energy is 49 meV, and so the Huang–Rhys factor is 22. That makes the band 0.54 eV wide at half its height in the cold, and 0.63 eV at 300 K. The two states' parabolas cross 3.5 eV up, which is the classical barrier to capture without light. Any error in HSE06's gap passes into these energies. Stiff modes rule the phonons' mean energy, so the Huang–Rhys factor is a lower bound. In our tests in GaN, this method's emission peaks were 0.15 to 0.9 eV too low.", "By this method a hole also traps itself in the perfect crystal, by 0.40 eV, so no more than the rest of its depth binds it to the defect.", "These numbers aren't settled, and are only for information. Counted from the valence-band top, the runs put the level (+1/0) at 0.45 eV.", "O₂ is taken as no richer than at 1000 K and 1 bar, and all else is at 0 K. With the Fermi level less than 2.87 eV below the conduction-band bottom its energy is below zero, so it would form until it had pushed the Fermi level back.", "The charge 0 is stable by only 0.15 eV, which is within this method's error, so it may not be stable at all. This Y has no valence electron left to give once the defect's charge is −1, so at +1 the further holes are on the host's atoms, some of which may have formed a new bond. Only the nearest neighbours are listed, so longer bonds may be left out. Where Y has a partly filled d shell, its levels are less sure, since r²SCAN misplaces such a shell. HSE06 often makes so wide a gap too narrow, by a few tenths of an eV or, in the widest, by over 2 eV, so levels may lie further from one edge or both than is given, and one just inside the true gap may be missed. The edges' error also passes into the formation energies of charged states, and of those with a shallow or localised carrier."]}, "run_times": {"this_property": ["Our DFT code, r²SCAN single point (12 atoms, 72 k-points): 15 s on 4 vCPUs (Intel Xeon).", "Our DFT code, HSE06 single point with band energies (12 atoms, 40 k-points, bands at 5 k-points): 63 s on 16 vCPUs (Intel Xeon).", "Our DFT code, r²SCAN single point with band energies (12 atoms, 126 k-points, bands at 4 k-points): 15 s on 4 vCPUs (Intel Xeon).", "Our DFT code, r²SCAN DFPT Γ-point phonons, permittivity and Born charges with their ground state (12 atoms, 72 k-points, further k-points of its own for the field's response): 29 s on 16 vCPUs (Intel Xeon).", "pydefect, finite-size charge corrections, 37 runs: 2 to 4 s each on 4 vCPUs, summing to 86 s.", "Its runs, timed or not, include those on the perfect crystal, and any on an element, but not those behind its hull of competing phases."]}}